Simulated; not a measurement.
{"formula": "Bi3InMo2O12", "space_group": "C2/c", "property": "point defect", "of": {"defect": "Mo vacancy"}, "method": {"name": "HSE06 supercell at one k-point, with the atoms held where r²SCAN left them after a search in PBEsol, and corrected for its size", "program": "VASP 6.6.1, with our DFT code for the band gap and the permittivities, and pydefect 0.10.1 for the correction"}, "notes": ["Charges from +2 to −6 were calculated, in a supercell of 72 atoms whose images lie 10.6 Å apart. There, at one mean-value k-point, away from Γ, VASP relaxed 77 defect structures with PBEsol, and then, with r²SCAN, the best at each charge that the defect held. A relaxation stops, often at its first step in the second functional, once it is predicted to gain under 4 meV more in the first or 8 meV in the second, and that gain is counted. One that runs out of steps may have up to 50 meV left. The size correction (after Kumagai and Oba) uses a static permittivity of 21 to 27 by axis.", "Each charge's spin was chosen at a k-point that splits degenerate levels, and in PBEsol unless another came close there, so a higher one may be the true one. Only the nearest neighbours are listed, so longer bonds may be left out.", "In such a compound of Bi and Mo, HSE06's gap may be too wide as well as too narrow, and the levels' depths err with it.", "The remaining notes are on the crystal's structure and ground state.", "With spin–orbit coupling a gap in r²SCAN is usually too narrow, so it needn't be nearer the real one than the gap without."], "caution": "Some of these results are doubtful; see the notes after them.", "values": {"host_band_gap_eV": 3.96, "stable_charges": null, "transition_levels": [{"charges": "+1/-1", "above_valence_band_eV": null, "below_conduction_band_eV": null}, {"charges": "-1/-2", "above_valence_band_eV": 1.75, "below_conduction_band_eV": 2.21}, {"charges": "-2/-6", "above_valence_band_eV": 2.44, "below_conduction_band_eV": 1.51}]}, "structure": {"cell": {"a": 17.058, "b": 11.62, "c": 5.37, "beta": 104.87}, "sites": [["Bi", "4e", 0, 0.1601, 0.25], ["Bi", "8f", 0.1563, 0.3822, 0.4352], ["In", "4e", 0, 0.5937, 0.25], ["Mo", "8f", 0.1683, 0.1276, 0.9274], ["O", "8f", 0.0516, 0.2921, 0.5255], ["O", "8f", 0.0854, 0.477, 0.0869], ["O", "8f", 0.0957, 0.0428, 0.7197], ["O", "8f", 0.1159, 0.2146, 0.118], ["O", "8f", 0.2163, 0.2126, 0.7381], ["O", "8f", 0.2466, 0.045, 0.1326]], "relaxed_in": "r²SCAN", "starting_structure": "a guess, made by putting other elements into another crystal's structure, and relaxing or resizing it with learned potentials"}, "ground_state": {"method": "r²SCAN", "program": "our DFT code", "energy_above_hull_meV_per_atom": 0, "magnetic_order": "none"}, "notes_on_the_results": {"notes": ["VASP then ran HSE06 on nine of the defect's structures and on the perfect cell, with the atoms held. Those are the states that were stable in r²SCAN or might become so, and the hybrid hasn't tested any other charge. The valence-band top is the perfect cell's highest level, moved by r²SCAN's step from its k-point to the true top, and the gap of 4.0 eV is HSE06's by our DFT code. These values leave out spin–orbit coupling, which narrows the ground state's gap by 0.15 eV.", "At a charge of 0 its lowest structure was run only without spin, between two states that have spin. So a lower state there may have been missed, and the level that skips it isn't settled.", "A hybrid can put a charge's structures and spins in another order than r²SCAN does, and tends to favour bonds between anions. So any other one that r²SCAN had relaxed was to be repeated too, if by r²SCAN's differences of energy it would come within 0.2 eV of being stable in HSE06, within 0.5 eV at a charge that HSE06 hadn't yet run, or within 0.8 eV where it has more such bonds than r²SCAN's choice. That added four runs, at a charge of +1, 0 and −2. For the charge of 0, a state with one more such bond and no unpaired electron lies 0.20 eV below the first one that HSE06 ran, and takes its place. r²SCAN had put it about as low as its own choice. One further state at a charge of +2 was left out, since r²SCAN holds its carriers only loosely. It is probably stable all the same.", "As the Fermi level rises through the gap, the defect's charge seems to go from +1 to −1, then −2, then −6. (+1/−1) isn't settled, and came out 1.59 eV above the valence-band top and 2.37 eV below the conduction-band bottom. It takes more than one electron at once, but there the charge 0 lies 0.04 eV higher, so near that a negative U isn't shown. (−1/−2) lies 1.75 eV above the valence-band top and 2.21 eV below the conduction-band bottom. (−2/−6) lies 2.44 eV above the valence-band top and 1.51 eV below the conduction-band bottom. It takes more than one electron at once (negative U), and there the charge −3 lies 0.37 eV higher, −4 lies 0.11 eV higher and −5 lies 0.68 eV higher.", "Counting from the valence-band top, the study from r²SCAN's energies, in the same gap, has (+1/−1) at 1.61 eV; (−1/−2) at 1.79 eV; (−2/−6) at 2.25 eV.", "At a charge of −6, one O atom nearby moves 1.4 Å away from the site, and then has 1 Mo at 1.92 Å, while 2 other O atoms move 0.9 Å away from the site. At a charge of −2, with two unpaired electrons and 96% of the atoms' spin on two O, one O atom nearby moves 1.2 Å towards the site, and then has 1 O at 1.22 Å, while one other O atom moves 0.7 Å away from the site. At a charge of −1, with one unpaired electron and 91% of the atoms' spin on three O, one O atom nearby moves 2.1 Å, into the empty site, and then has 2 O at 1.35 to 1.38 Å. At a charge of +1, with one unpaired electron and 92% of the atoms' spin on two O, one O atom nearby moves 2.3 Å, into the empty site, and then has 1 O at 1.31 Å, while one other O atom moves 1.4 Å towards the site, and 4 atoms have between them formed 2 O–O bonds of 1.27 to 1.31 Å.", "At a charge of −1, HSE06 leaves a force of 1.2 eV/Å, net of any in the perfect cell, on an atom, so that state might gain up to some tenths of an eV by relaxing.", "At a charge of −4 at least one starting structure didn't settle, or rearranged the whole cell, and is left out. At a charge of −4 or above, the vacancy's holes can bond the anions around it in many ways. So further starting structures brought those anions together, or moved one towards the empty site. The most promising new structures, if any, were also relaxed in r²SCAN, and count where it finds them clearly lower. A still lower one isn't ruled out. At a charge of −6 the correction for the cell's size is 3.0 eV. It takes the charge as a point, and hasn't been tested here at so high a charge, so what rests on that state is less sure than usual.", "The study in r²SCAN has these doubts, which the hybrid hasn't tested. With the Fermi level at the conduction-band bottom, In on Mo's site and a distant vacancy of In together cost 0.9 eV less, so there this vacancy may turn into such a pair.", "The remaining notes are on the crystal's structure and ground state.", "The ground state's band edges weren't searched for again with spin–orbit coupling, so its gap with that may be too wide.", "Without spin–orbit coupling, a wide gap in r²SCAN of an oxide of Bi is typically within about 10% of the measured edge of absorption."], "on_the_method": {"known_error": "This sort of defect wasn't checked systematically, but donors' levels deeper than 0.1 eV were 0.3 eV from measured ones on average, and anion vacancies' 0.5 eV."}}, "run_times": {"this_property": ["Our DFT code, r²SCAN single point (36 atoms, 24 k-points): 15 s on 4 vCPUs (AMD EPYC).", "Our DFT code, r²SCAN single point (36 atoms, 105 k-points): 13 s on 16 vCPUs (AMD EPYC).", "Our DFT code, HSE06 single point with band energies (36 atoms, 12 k-points, bands at 4 k-points): 4.5 min on 16 vCPUs (Intel Xeon).", "Our DFT code, r²SCAN single point with band energies (36 atoms, 45 k-points, bands at 4 k-points): 21 s on 16 vCPUs (Intel Xeon).", "Our DFT code, r²SCAN DFPT Γ-point phonons, permittivity and Born charges with their ground state (36 atoms, 24 k-points, further k-points of its own for the field's response): 4.0 min on 16 vCPUs (Intel Xeon).", "pydefect, finite-size charge corrections, 95 runs: 1 to 4 s each on 4 vCPUs, summing to 4.0 min.", "Its runs, timed or not, include those on the perfect crystal, and the semilocal search for the defect's structures."]}}